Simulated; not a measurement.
{"formula": "SrPbGeO4", "space_group": "P2_12_12_1", "property": "piezoelectric response", "method": {"name": "r²SCAN, from the Berry phases and stresses of strained cells, the Born charges and the vibrations at Γ, at 0 K", "program": "dft", "known_error": "In our tests of r²SCAN on three crystals like wurtzite, d₃₃ was 2 to 20% from the measured one, and a soft crystal's coefficients, or those whose electrons' and atoms' parts largely cancel, can be much further off."}, "notes": ["The coefficients are the independent ones of one domain, in Voigt's notation, with x along a and y in the plane of a and b. e is for a held strain, and d for a free crystal. Both change sign in the inverted crystal.", "The values leave out spin–orbit coupling.", "The remaining notes are on the crystal's structure and ground state.", "The gap in r²SCAN is typically 20 to 30% too narrow, by our tests.", "With spin–orbit coupling a gap in r²SCAN is usually too narrow, so it needn't be nearer the real one than the gap without."], "structure": {"cell": {"a": 6.008, "b": 7.323, "c": 9.966}, "sites": [["Sr", "4a", 0.0209, 0.2484, 0.2075], ["Pb", "4a", 0.0681, 0.4371, 0.592], ["Ge", "4a", 0.0247, 0.9634, 0.587], ["O", "4a", 0.0458, 0.5607, 0.0693], ["O", "4a", 0.1075, 0.7374, 0.5499], ["O", "4a", 0.2114, 0.4898, 0.8082], ["O", "4a", 0.2493, 0.9455, 0.1738]], "relaxed_in": "r²SCAN", "starting_structure": "a calculated one from the Materials Project"}, "values": {"largest_longitudinal_e_C_per_m2": 0.28, "largest_longitudinal_d_pC_per_N": 4.0, "largest_shear_d_pC_per_N": 12.3, "size_of_hydrostatic_d_pC_per_N": 0.0, "largest_longitudinal_g_mV_m_per_N": 28.6, "largest_thickness_coupling_k2_percent": 0.5, "largest_shear_thickness_coupling_k2_percent": 1.9, "largest_clamped_film_e31f_C_per_m2": 0.37, "largest_harvesting_figure_GPa": 0.9, "e_C_per_m2": {"e14": 0.24, "e25": 0.11, "e36": 0.37}, "d_pC_per_N": {"d14": 6.3, "d25": 2.4, "d36": 12.3}, "elastic_constants_GPa": {"C11": 115, "C12": 29.2, "C13": 49.9, "C22": 105, "C23": 37.1, "C33": 136, "C44": 38.7, "C55": 44.1, "C66": 29.9}}, "ground_state": {"method": "r²SCAN", "program": "dft", "energy_above_hull_meV_per_atom": 0, "magnetic_order": "none"}, "notes_on_the_results": {"notes": ["The longitudinal e is largest in size along (x, y, z) = (0.58, 0.58, 0.58), at +0.28 C/m². Of that, +0.02 comes from the electrons with the atoms held, and +0.26 from the atoms' shifts.", "A plate's most nearly longitudinal thickness vibration has a coupling k² of up to 0.5%, with the plate's normal along (x, y, z) = (0.58, 0.64, 0.50). Along it, the static permittivity with the cell held is 15.5, and the stiffness against stretching is 111 GPa. A shear thickness vibration's k² is up to 1.9%, with the normal along (x, y, z) = (0.75, 0.00, 0.66). Its motion is along (x, y, z) = (0.00, 1.00, 0.00), with an e of 0.30 C/m² in size and a stiffness at zero field of 33.8 GPa. The static permittivity along that normal is 16.3.", "In a film that its substrate holds in the plane, the transverse coefficient e₃₁,f, which is the charge on its faces for a stretch in the plane, is up to 0.37 C/m² in size, with the film's normal along (x, y, z) = (0.30, 0.35, 0.89). With that normal, e₃₁,f is −0.37 C/m² for a stretch along (x, y, z) = (−0.69, 0.72, −0.05), against +0.19 for one across that. Of the −0.37, −0.04 comes from the electrons with the atoms held, and −0.33 from the atoms' shifts. The harvesting figure e₃₁,f²/ε is up to 0.90 GPa, with the normal along (x, y, z) = (0.38, 0.43, 0.82), where the film's relative permittivity is 17.3.", "In size, the largest longitudinal d is 4.0 pC/N, along (x, y, z) = (0.58, 0.58, 0.58). The largest voltage coefficient g of a plate with electrodes on its faces, which is d over the free crystal's permittivity, both along its normal, is 28.6 mV m/N, along (x, y, z) = (0.59, 0.59, 0.54). The largest shear coefficient of any cut is 12.3 pC/N in size, with the field along c, and the shear in the plane normal to the field. The crystal isn't polar, so an equal pressure on all sides gives no polarisation."]}, "run_times": {"this_property": ["r²SCAN DFPT Γ-point phonons, permittivity and Born charges with their ground state (28 atoms, 24 k-points, further k-points of its own for the field's response): 2.1 min on 16 vCPUs (Intel Xeon).", "r²SCAN single point with Berry-phase polarisation (28 atoms, 48 k-points): 89 s on 4 vCPUs (Intel Xeon).", "r²SCAN single point with Berry-phase polarisation, 6 runs (28 atoms, 48 k-points): 9 to 27 s each on 16 vCPUs, summing to 90 s.", "Together these used 64 vCPU-minutes."]}}